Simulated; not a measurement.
{"series": "Core levels of the products of the adsorption of the disubstituted silanes, SiH2X2, on bare Si₀.₅Ge₀.₅(100), with buckled dimers (p(2×2))", "what_changes": "the group X", "about": "These values are gathered from the members' own records, and the series may have further members that aren't given here. A pair of members is compared in the methods that have both. The methods disagree on it if two put it in opposite orders, each by more than any stated margin, and it's otherwise too close to tell if one is within that margin. Signs are counted likewise. A percentage is null where the mean size is within the margin. Agreement between methods doesn't show that they're right.", "quantities": [{"quantity": "Si 2p3/2 binding energy from the clean face's vacuum level, in eV", "methods_and_checks": ["Plane-wave PAW DFT in VASP 6.6.1, as the difference of total energies with and without a core hole, corrected on a surface for the hole's periodic images. Each functional takes the same structure, which r²SCAN+rVV10 in our DFT code relaxed, mostly from a learned potential's proposal. Each element's binding energies are tied to one measured line, so the functionals' agreement on their size shows little, and it's their changes between members that test them. The runs have a frozen core, and on our test molecules r²SCAN's 2p shifts of Al, Si, P and S were on average 6 to 7% larger than all-electron PySCF's, by up to 0.6 eV, and some metals' were off by as large a share or more. A small shift whose initial- and final-state parts nearly cancel can be off by a larger one. A member with unlike atoms of an element gives the sort that its note names. Unless the quantity names an element, that atom can be of another element from one member to the next, as the one that binds comes first. Outside metals each face has its own zero, its vacuum level, so a change of binding energy between faces includes that of their potentials, and spectra wouldn't show it as it stands. Members can differ in their site and coverage, and their own records have the known errors."], "members": [{"member": "SiH2Cl2", "note": "2p3/2 of Si in ClH2Si, bonded to 2 H and Cl, and to Ge of the surface; its sort is unchecked against measurements", "r²SCAN": 105.95, "HSE06": 105.96, "PBEsol": 105.83}, {"member": "SiH2I2", "note": "2p3/2 of Si in H2ISi, bonded to 2 H and I, and to Ge of the surface; its own record has a doubt; its sort is unchecked against measurements. Its energy was slow to settle, probably as electrons drifted into a level that the hole pulls down, so every functional's value may include some or all of that transfer.", "r²SCAN": 105.87, "HSE06": 105.94, "PBEsol": 105.74}], "agreement": {"margin": 0.1, "all methods": {"on_each_member's_sign": {"agree": 2, "disagree": 0}, "on_each_pair's_order": {"agree": 0, "disagree": 0, "too_close_to_tell": 1}}, "HSE06 against r²SCAN": {"on_each_member's_sign": {"agree": 2, "disagree": 0}, "on_each_pair's_order": {"agree": 0, "disagree": 0, "too_close_to_tell": 1}, "mean_difference": 0.04, "mean_absolute_difference_as_percent_of_the_mean_size": 0.0, "mean_absolute_difference_in_changes_between_members_as_percent_of_their_mean_size": null}, "PBEsol against r²SCAN": {"on_each_member's_sign": {"agree": 2, "disagree": 0}, "on_each_pair's_order": {"agree": 0, "disagree": 0, "too_close_to_tell": 1}, "mean_difference": -0.125, "mean_absolute_difference_as_percent_of_the_mean_size": 0.1, "mean_absolute_difference_in_changes_between_members_as_percent_of_their_mean_size": null}}}, {"quantity": "shift of the named atom's line from the free molecule's, in eV", "methods_and_checks": ["Plane-wave PAW DFT in VASP 6.6.1, as the difference of total energies with and without a core hole, corrected on a surface for the hole's periodic images. Each functional takes the same structure, which r²SCAN+rVV10 in our DFT code relaxed, mostly from a learned potential's proposal. Each element's binding energies are tied to one measured line, so the functionals' agreement on their size shows little, and it's their changes between members that test them. The runs have a frozen core, and on our test molecules r²SCAN's 2p shifts of Al, Si, P and S were on average 6 to 7% larger than all-electron PySCF's, by up to 0.6 eV, and some metals' were off by as large a share or more. A small shift whose initial- and final-state parts nearly cancel can be off by a larger one. A member with unlike atoms of an element gives the sort that its note names. Unless the quantity names an element, that atom can be of another element from one member to the next, as the one that binds comes first. Outside metals each face has its own zero, its vacuum level, so a change of binding energy between faces includes that of their potentials, and spectra wouldn't show it as it stands. Members can differ in their site and coverage, and their own records have the known errors."], "members": [{"member": "SiH2Cl2", "note": "2p3/2 of Si in ClH2Si, bonded to 2 H and Cl, and to Ge of the surface; counted from free SiH2Cl2's Si bonded to 2 H and 2 Cl; its sort is unchecked against measurements", "r²SCAN": -2.9, "HSE06": -2.92, "PBEsol": -2.91}, {"member": "SiH2I2", "note": "2p3/2 of Si in H2ISi, bonded to 2 H and I, and to Ge of the surface; counted from free SiH2I2's Si bonded to 2 H and 2 I; its own record has a doubt; its sort is unchecked against measurements. Its energy was slow to settle, probably as electrons drifted into a level that the hole pulls down, so every functional's value may include some or all of that transfer.", "r²SCAN": -2.15, "HSE06": -2.14, "PBEsol": -2.22}], "agreement": {"margin": 0.1, "all methods": {"on_each_member's_sign": {"agree": 2, "disagree": 0}, "on_each_pair's_order": {"agree": 1, "disagree": 0}}, "HSE06 against r²SCAN": {"on_each_member's_sign": {"agree": 2, "disagree": 0}, "on_each_pair's_order": {"agree": 1, "disagree": 0}, "mean_difference": -0.005, "mean_absolute_difference_as_percent_of_the_mean_size": 0.6, "mean_absolute_difference_in_changes_between_members_as_percent_of_their_mean_size": 4.0}, "PBEsol against r²SCAN": {"on_each_member's_sign": {"agree": 2, "disagree": 0}, "on_each_pair's_order": {"agree": 1, "disagree": 0}, "mean_difference": -0.04, "mean_absolute_difference_as_percent_of_the_mean_size": 1.6, "mean_absolute_difference_in_changes_between_members_as_percent_of_their_mean_size": 8.0}}}, {"quantity": "shift from the substrate's own line, of a surface atom that the species has changed, in eV", "methods_and_checks": ["Plane-wave PAW DFT in VASP 6.6.1, as the difference of total energies with and without a core hole, corrected on a surface for the hole's periodic images. Each functional takes the same structure, which r²SCAN+rVV10 in our DFT code relaxed, mostly from a learned potential's proposal. Each element's binding energies are tied to one measured line, so the functionals' agreement on their size shows little, and it's their changes between members that test them. The runs have a frozen core, and on our test molecules r²SCAN's 2p shifts of Al, Si, P and S were on average 6 to 7% larger than all-electron PySCF's, by up to 0.6 eV, and some metals' were off by as large a share or more. A small shift whose initial- and final-state parts nearly cancel can be off by a larger one. A member with unlike atoms of an element gives the sort that its note names. Unless the quantity names an element, that atom can be of another element from one member to the next, as the one that binds comes first. Outside metals each face has its own zero, its vacuum level, so a change of binding energy between faces includes that of their potentials, and spectra wouldn't show it as it stands. Members can differ in their site and coverage, and their own records have the known errors."], "members": [{"member": "SiH2Cl2", "note": "3d5/2 of surface Ge bonded to 3 Si, and to Si of the species; its sort is unchecked against measurements", "r²SCAN": 0.14, "HSE06": 0.17, "PBEsol": 0.13}, {"member": "SiH2I2", "note": "2p3/2 of surface Si bonded to 2 Si and Ge, and to I of the species; its sort is unchecked against measurements", "r²SCAN": 0.65, "HSE06": 0.7, "PBEsol": 0.6}], "agreement": {"margin": 0.1, "all methods": {"on_each_member's_sign": {"agree": 2, "disagree": 0}, "on_each_pair's_order": {"agree": 1, "disagree": 0}}, "HSE06 against r²SCAN": {"on_each_member's_sign": {"agree": 2, "disagree": 0}, "on_each_pair's_order": {"agree": 1, "disagree": 0}, "mean_difference": 0.04, "mean_absolute_difference_as_percent_of_the_mean_size": 10.1, "mean_absolute_difference_in_changes_between_members_as_percent_of_their_mean_size": 3.9}, "PBEsol against r²SCAN": {"on_each_member's_sign": {"agree": 2, "disagree": 0}, "on_each_pair's_order": {"agree": 1, "disagree": 0}, "mean_difference": -0.03, "mean_absolute_difference_as_percent_of_the_mean_size": 7.6, "mean_absolute_difference_in_changes_between_members_as_percent_of_their_mean_size": 7.8}}}]}